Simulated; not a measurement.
{"formula": "CoSnF6·6H2O", "space_group": "P-1", "property": "magnetic ordering temperature, exchange couplings and magnons", "method": {"name": "r²SCAN+U+rVV10 (U = 2.3 eV on Co) fit to collinear orders' energies, with a classical Monte Carlo", "program": "The DFT code and UppASD 6.0.2", "known_error": "On oxides and fluorides with a U it was mostly too low, and came within a quarter of the measured ordering temperature for 7 of 9 in our first test but only 1 of 11 in a second, where it gave 0.1 to 2 times the measured one, and it was far too high for a ferromagnetic iodide."}, "notes": ["These values belong to the calculated collinear order, which may well not be the real one, and another order would have others.", "The couplings are from the energies of collinear orders, with the relaxed crystal held. 14 runs were made, in cells of up to 52 atoms. The k-meshes have 18 to 27 points.", "The values leave out spin–orbit coupling.", "The remaining notes are on the crystal's structure and ground state.", "In our tests on oxides, the gap in r²SCAN with a U missed measured ones by 0.5 eV on average, and was about as often too wide as too narrow.", "r²SCAN+U+rVV10 can choose the wrong magnetic order, or give one to a crystal that really has none.", "With a U, an order of the d orbitals can distort a crystal far more than it really does."], "caution": "The crystal's structure or ground state is in some doubt; see the notes after the results.", "structure": {"cell": {"a": 6.407, "b": 6.476, "c": 6.582, "alpha": 96.93, "beta": 95.45, "gamma": 95.29}, "sites": [["Co", "1a", 0, 0, 0], ["Sn", "1h", 0.5, 0.5, 0.5], ["O", "2i", 0.0537, 0.8994, 0.6993], ["O", "2i", 0.1138, 0.2974, 0.9481], ["O", "2i", 0.3036, 0.9356, 0.1], ["H", "2i", 0.0534, 0.1775, 0.4037], ["H", "2i", 0.1682, 0.3147, 0.8175], ["H", "2i", 0.1854, 0.8383, 0.6835], ["H", "2i", 0.189, 0.4029, 0.0538], ["H", "2i", 0.3134, 0.8139, 0.1723], ["H", "2i", 0.4081, 0.0461, 0.1699], ["F", "2i", 0.2498, 0.3373, 0.5757], ["F", "2i", 0.3275, 0.573, 0.2597], ["F", "2i", 0.4303, 0.7521, 0.6684]], "relaxed_in": "r²SCAN+U+rVV10 (U = 2.3 eV on Co)", "starting_structure": "a calculated one from the Materials Project"}, "values": {"curie_temperature_K": null}, "ground_state": {"method": "r²SCAN+U+rVV10", "program": "dft", "energy_above_hull_meV_per_atom": 0, "magnetic_order": "ferromagnetic", "kind_of_order_is_decided_in_this_method": false}, "notes_on_the_results": {"notes": ["They are fitted to E = −Σ J e·e over pairs of unit vectors, so a positive J favours parallel spins. There are 6 couplings, out to 8.7 Å, which take in those of longer bonds. Of the couplings, 3 are too small to tell from none, and taken as none. The fit misses the energies by 0.00 meV per spin, where those energies span 0.02 meV per spin. The spins are Co 3.0 μB, by the orders' net moments.", "No coupling reaches 0.01 meV, so its spins are as good as free, and there are no values.", "The remaining notes are on the crystal's structure and ground state.", "The crystal's relaxation began in space group R-3 with 26 atoms in the primitive cell, and didn't keep that symmetry.", "The magnetic order is undecided, since the lowest states are too close to rank with confidence."]}, "run_times": {"this_property": ["r²SCAN+U+rVV10 single point, 14 runs (52 atoms, spin-polarised): from 14 s (20 k-points) to 47 s (18 k-points) on 16 vCPUs, summing to 5.8 min."]}}